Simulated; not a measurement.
{"formula": "Bi3TiSbO9", "space_group": "P2_1", "property": "Mössbauer parameters", "of": {"nucleus": "121Sb"}, "method": {"name": "r²SCAN", "program": "dft", "known_error": "In our tests its isomer shifts missed 16 measured ones by 0.5 mm/s on average, and its quadrupole couplings missed 83 measured ones of various elements, three of them Sb's, by 10% in the median."}, "notes": ["The parameters are for atoms at rest. Velocities are for the γ ray of 37.13 keV. The coupling is eQVzz, for the ground level's tabulated quadrupole moment Q of −543 mb (Stone, IAEA, INDC(NDS)-0833, 2021).", "The isomer shift is against InSb, from the density at the nucleus by a straight line that is fitted to the measured shifts of 16 sites. In our tests that line put InSb itself at +0.47 mm/s, and not at zero. How well it ranks similar crystals hasn't been tested.", "Spin–orbit coupling is left out, which can move the gradients at and beside Bi and Sb. In our tests it moved some heavy elements' by next to nothing, and Bi's in Bi₂Se₃ by over half.", "The remaining notes are on the crystal's structure and ground state.", "With spin–orbit coupling a gap in r²SCAN is usually too narrow, so it needn't be nearer the real one than the gap without."], "structure": {"cell": {"a": 5.4, "b": 5.434, "c": 12.973, "beta": 101.4}, "sites": [["Bi", "2a", 0.0239, 0, 0.1008], ["Bi", "2a", 0.2469, 0.9896, 0.492], ["Bi", "2a", 0.4333, 0.008, 0.8992], ["Ti", "2a", 0.1602, 0.4402, 0.3179], ["Sb", "2a", 0.333, 0.4313, 0.6692], ["O", "2a", 0.0296, 0.2045, 0.632], ["O", "2a", 0.0315, 0.4368, 0.1838], ["O", "2a", 0.0887, 0.7047, 0.6287], ["O", "2a", 0.2401, 0.2324, 0.9987], ["O", "2a", 0.2579, 0.7311, 0.9997], ["O", "2a", 0.3252, 0.4037, 0.5105], ["O", "2a", 0.349, 0.4328, 0.8182], ["O", "2a", 0.3604, 0.1274, 0.333], ["O", "2a", 0.4618, 0.6231, 0.3266]], "relaxed_in": "r²SCAN", "starting_structure": "a guess, made by putting other elements into another crystal's structure, and relaxing or resizing it with learned potentials"}, "values": {"sites": {"Sb": {"isomer_shift_mm_per_s": 8.01, "quadrupole_coupling_mm_per_s": 3.32, "Vzz_1e21_V_per_m2": -7.58, "asymmetry": 0.37, "Vzz_axis": "towards a neighbouring O"}}}, "ground_state": {"method": "r²SCAN", "program": "dft", "energy_above_hull_meV_per_atom": 5, "magnetic_order": "none"}, "notes_on_the_results": {"notes": ["By Löwdin's projections, Sb's valence shell holds 1.00 s and 1.79 p electrons, of which the p orbital along the axis of Vzz holds 0.60 electrons, and the two across it 0.59 each on average. These counts move charge from anions to cations, so they compare only between sites with like neighbours, and to about 0.03 electron. In our tests an imbalance of under 0.2 electron followed the gradient poorly. In a few test crystals an s electron was worth about −19 mm/s of shift, and a p electron +1.", "The remaining notes are on the crystal's structure and ground state.", "Without spin–orbit coupling, a wide gap in r²SCAN of an oxide of Bi is typically within about 10% of the measured edge of absorption."]}, "run_times": {"this_property": ["r²SCAN single point with electric field gradients (28 atoms, 112 k-points): 25 s on 16 vCPUs (AMD EPYC).", "r²SCAN single point (28 atoms, 112 k-points): 24 s on 16 vCPUs (AMD EPYC).", "Together these used 13 vCPU-minutes."]}}